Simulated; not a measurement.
{"formula": "Cs2Cu2CrS4", "space_group": "P4_2/mcm", "property": "electric field gradients and quadrupole couplings", "method": {"name": "r²SCAN", "program": "dft", "known_error": "In our tests on 74 crystals, none a known magnet or with a U, 83 quadrupole couplings lay typically 10% from the measured ones, but small ones can be far off, and in four salts with nearly degenerate d orbitals Fe's Mössbauer splittings were mostly 1.6 to 3 times too large."}, "notes": ["The gradients are for atoms at rest. Vzz is the tensor's principal value of largest size. A coupling is the size of eQVzz/h, for the isotope's tabulated quadrupole moment Q (Stone, IAEA, INDC(NDS)-0833, 2021).", "The gradients are those of the magnetic state, whose order, uneven filling of the orbitals or slight distortion can give a site a gradient or an asymmetry that the structure's symmetry forbids. Where it makes a site's atoms differ, the largest is given. An NQR line leaves out the hyperfine field of that order, which would split it.", "The remaining notes are on the crystal's structure and ground state.", "r²SCAN can choose the wrong magnetic order, or give one to a crystal that really has none."], "caution": "The crystal's structure or ground state is in some doubt; see the notes after the results.", "values": {"sites": {"Cs": {"Vzz_1e21_V_per_m2": -6.61, "asymmetry": 0.2, "isotope": "133Cs", "quadrupole_coupling_size_MHz": 0.548, "highest_NQR_line_MHz": 0.117}, "Cu": {"Vzz_1e21_V_per_m2": 2.05, "asymmetry": 0.24, "Vzz_axis": "along c", "isotope": "63Cu", "quadrupole_coupling_size_MHz": 10.9, "highest_NQR_line_MHz": 5.49}, "Cr": {"Vzz_1e21_V_per_m2": 0.99, "asymmetry": 0.0, "isotope": "53Cr", "quadrupole_coupling_size_MHz": 3.59, "highest_NQR_line_MHz": 1.8}, "S": {"Vzz_1e21_V_per_m2": -4.63, "asymmetry": 0.22, "isotope": "33S", "quadrupole_coupling_size_MHz": 7.76, "highest_NQR_line_MHz": 3.91}}}, "structure": {"cell": {"a": 5.69, "c": 13.614}, "sites": [["Cs", "4i", 0.2623, 0.2623, 0], ["Cu", "4e", 0, 0.5, 0.25], ["Cr", "2b", 0, 0, 0.25], ["S", "8o", 0.2309, 0.2309, 0.3376]], "relaxed_in": "r²SCAN", "starting_structure": "a guess, made by putting other elements into another crystal's structure, and relaxing or resizing it with learned potentials"}, "ground_state": {"method": "r²SCAN", "program": "dft", "energy_above_hull_meV_per_atom": 0, "magnetic_order": "ferromagnetic", "kind_of_order_is_decided_in_this_method": false}, "notes_on_the_results": {"notes": ["By Löwdin's projections, Cu's d orbitals hold 9.74 electrons, and dxy + dx²−y² − (dxz + dyz)/2 − dz² is −0.02, with z along the axis of Vzz. These counts move charge from anions to cations, so they compare only between sites with like neighbours, and to about 0.03 electron. A positive imbalance makes Vzz more positive, but uneven p orbitals, which aren't counted, often outweigh it.", "The remaining notes are on the crystal's structure and ground state.", "The magnetic order is undecided, since the lowest states are too close to rank with confidence.", "The gap depends on the order: in r²SCAN and on the same k-points, another state, with opposed spins and no net moment, has a gap that is 0.15 eV wider.", "Without a U, the gap in r²SCAN of a compound with moments on an open d shell can be several times too narrow."]}, "run_times": {"this_property": ["r²SCAN single point with electric field gradients (18 atoms, 100 k-points, spin-polarised): 32 s on 16 vCPUs (Intel Xeon).", "r²SCAN single point (18 atoms, 100 k-points, spin-polarised): 20 s on 16 vCPUs (AMD EPYC).", "Together these used 14 vCPU-minutes."]}}